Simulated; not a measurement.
{"series": "A free film of ZrO2 with faces that come from the fluorite cube's {100}, 6 layers of cations thick, at its crystal's own lattice, with 1 × (O replaced by NH) on each face of the cell", "what_changes": "the phase and its face", "about": "These values are gathered from the members' own records, and the series may have further members that aren't given here. A pair of members is compared in the methods that have both. The methods disagree on it if two put it in opposite orders, each by more than any stated margin, and it's otherwise too close to tell if one is within that margin. Signs are counted likewise. A percentage is null where the mean size is within the margin. Agreement between methods doesn't show that they're right.", "quantities": [{"quantity": "the mean surface energy of its two faces, against free NH3 and H2O at 0 K, in J/m²", "methods_and_checks": ["Single points, in VASP unless another code is named, on r²SCAN+rVV10 structures that the learned potential PET-MAD searched, at 0 K with static nuclei. One-shot HSE06 is HSE06's energy and levels on r²SCAN+rVV10's orbitals, without self-consistency. It hasn't been checked against measurements. A search with twice the effort, from another seed, found a lower form, by over 0.02 J/m², in 3 of 34 films with an ending or moved ions that keep their phase. The largest gain was 0.09 J/m², or 8% of their mean surface energy. The records give the forms so found, but a film with no such start may have missed as much."], "members": [{"member": "antipolar orthorhombic (Pbca), (100)", "note": "The bare film that its change counts from is only metastable, 0.33 J/m² over one that has left the phase, in r²SCAN+rVV10.", "r²SCAN+rVV10": 2.872, "r²SCAN": 2.623, "PBEsol": 2.525, "LDA": 2.828, "one-shot HSE06": 2.471, "HSE06": 2.472}, {"member": "monoclinic (P2₁/c), (001)", "r²SCAN+rVV10": 2.496, "r²SCAN": 2.272, "PBEsol": 2.196, "LDA": 2.474, "one-shot HSE06": 2.13, "HSE06": 2.134}, {"member": "monoclinic (P2₁/c), (010)", "r²SCAN+rVV10": 2.303, "r²SCAN": 2.111, "PBEsol": 2.007, "LDA": 2.238, "one-shot HSE06": 1.977, "HSE06": 1.981}, {"member": "monoclinic (P2₁/c), (100)", "r²SCAN+rVV10": 2.636, "r²SCAN": 2.438, "PBEsol": 2.189, "LDA": 2.392, "one-shot HSE06": 2.243, "HSE06": 2.243}, {"member": "non-polar orthorhombic (Pbcn), (100)", "note": "A film that we count as having left this phase is 0.42 J/m² lower in r²SCAN+rVV10. ZrO2's free Pbcn crystal isn't quite a minimum in r²SCAN+rVV10. Any faces with which it leaves its phase are passed over, so its faces needn't be those that it has at other thicknesses. The bare film that its change counts from is only metastable, 0.59 J/m² over one that has left the phase, in r²SCAN+rVV10.", "r²SCAN+rVV10": 2.745, "r²SCAN": 2.558, "PBEsol": 2.33, "LDA": 2.592, "one-shot HSE06": 2.426, "HSE06": 2.419}, {"member": "polar orthorhombic (Pca2₁), (001)", "note": "It has left its phase, as it was cut, and its middle fits the monoclinic (P2₁/c) crystal."}, {"member": "polar orthorhombic (Pca2₁), (010)", "note": "A film that we count as having left this phase is 0.44 J/m² lower in r²SCAN+rVV10. Any faces with which it leaves its phase are passed over, so its faces needn't be those that it has at other thicknesses. The bare film that its change counts from is only metastable, 0.37 J/m² over one that has left the phase, in r²SCAN+rVV10.", "r²SCAN+rVV10": 2.834, "r²SCAN": 2.593, "PBEsol": 2.495, "LDA": 2.793, "one-shot HSE06": 2.45, "HSE06": 2.452}, {"member": "polar orthorhombic (Pca2₁), (100)", "note": "The bare film that its change counts from is only metastable, 0.03 J/m² over one that has left the phase, in r²SCAN+rVV10.", "r²SCAN+rVV10": 2.446, "r²SCAN": 2.21, "PBEsol": 2.109, "LDA": 2.367, "one-shot HSE06": 2.035, "HSE06": 2.039}, {"member": "tetragonal (P4₂/nmc), (001)", "note": "The bare film that its change counts from is only metastable, 0.03 J/m² over one that has left the phase, in r²SCAN+rVV10.", "r²SCAN+rVV10": 2.318, "r²SCAN": 2.08, "PBEsol": 1.993, "LDA": 2.279, "one-shot HSE06": 1.917, "HSE06": 1.923}, {"member": "tetragonal (P4₂/nmc), (110)", "note": "A film that we count as having left this phase is 0.44 J/m² lower in r²SCAN+rVV10. Any faces with which it leaves its phase are passed over, so its faces needn't be those that it has at other thicknesses. The bare film that its change counts from is only metastable, 0.54 J/m² over one that has left the phase, in r²SCAN+rVV10.", "r²SCAN+rVV10": 2.721, "r²SCAN": 2.483, "PBEsol": 2.385, "LDA": 2.689, "one-shot HSE06": 2.344, "HSE06": 2.346}], "agreement": {"margin": 0.02, "all methods": {"on_each_member's_sign": {"agree": 9, "disagree": 0}, "on_each_pair's_order": {"agree": 32, "disagree": 3, "too_close_to_tell": 1}}, "r²SCAN against r²SCAN+rVV10": {"on_each_member's_sign": {"agree": 9, "disagree": 0}, "on_each_pair's_order": {"agree": 35, "disagree": 0, "too_close_to_tell": 1}, "mean_difference": -0.223, "mean_absolute_difference_as_percent_of_the_mean_size": 8.6, "mean_absolute_difference_in_changes_between_members_as_percent_of_their_mean_size": 10.5}, "PBEsol against r²SCAN+rVV10": {"on_each_member's_sign": {"agree": 9, "disagree": 0}, "on_each_pair's_order": {"agree": 33, "disagree": 1, "too_close_to_tell": 2}, "mean_difference": -0.349, "mean_absolute_difference_as_percent_of_the_mean_size": 13.4, "mean_absolute_difference_in_changes_between_members_as_percent_of_their_mean_size": 21.4}, "LDA against r²SCAN+rVV10": {"on_each_member's_sign": {"agree": 9, "disagree": 0}, "on_each_pair's_order": {"agree": 33, "disagree": 2, "too_close_to_tell": 1}, "mean_difference": -0.0799, "mean_absolute_difference_as_percent_of_the_mean_size": 3.1, "mean_absolute_difference_in_changes_between_members_as_percent_of_their_mean_size": 29.2}, "one-shot HSE06 against r²SCAN+rVV10": {"on_each_member's_sign": {"agree": 9, "disagree": 0}, "on_each_pair's_order": {"agree": 35, "disagree": 0, "too_close_to_tell": 1}, "mean_difference": -0.375, "mean_absolute_difference_as_percent_of_the_mean_size": 14.5, "mean_absolute_difference_in_changes_between_members_as_percent_of_their_mean_size": 14.6}, "HSE06 against r²SCAN+rVV10": {"on_each_member's_sign": {"agree": 9, "disagree": 0}, "on_each_pair's_order": {"agree": 34, "disagree": 0, "too_close_to_tell": 2}, "mean_difference": -0.374, "mean_absolute_difference_as_percent_of_the_mean_size": 14.4, "mean_absolute_difference_in_changes_between_members_as_percent_of_their_mean_size": 13.9}}}, {"quantity": "the film's energy over the compound's usual crystal, against free NH3 and H2O at 0 K, in meV per cation", "methods_and_checks": ["Single points, in VASP unless another code is named, on r²SCAN+rVV10 structures that the learned potential PET-MAD searched, at 0 K with static nuclei. One-shot HSE06 is HSE06's energy and levels on r²SCAN+rVV10's orbitals, without self-consistency. It hasn't been checked against measurements. A search with twice the effort, from another seed, found a lower form, by over 0.02 J/m², in 3 of 34 films with an ending or moved ions that keep their phase. The largest gain was 0.09 J/m², or 8% of their mean surface energy. The records give the forms so found, but a film with no such start may have missed as much."], "members": [{"member": "antipolar orthorhombic (Pbca), (100)", "note": "The bare film that its change counts from is only metastable, 0.33 J/m² over one that has left the phase, in r²SCAN+rVV10.", "r²SCAN+rVV10": 820.7, "r²SCAN": 770.0, "PBEsol": 744.1, "LDA": 813.7, "one-shot HSE06": 742.5, "HSE06": 743.4}, {"member": "monoclinic (P2₁/c), (001)", "r²SCAN+rVV10": 697.1, "r²SCAN": 634.6, "PBEsol": 613.2, "LDA": 691.0, "one-shot HSE06": 595.0, "HSE06": 595.8}, {"member": "monoclinic (P2₁/c), (010)", "r²SCAN+rVV10": 642.0, "r²SCAN": 588.4, "PBEsol": 559.6, "LDA": 623.9, "one-shot HSE06": 551.2, "HSE06": 552.2}, {"member": "monoclinic (P2₁/c), (100)", "r²SCAN+rVV10": 759.4, "r²SCAN": 702.3, "PBEsol": 630.5, "LDA": 688.9, "one-shot HSE06": 646.1, "HSE06": 646.0}, {"member": "non-polar orthorhombic (Pbcn), (100)", "note": "A film that we count as having left this phase is 0.42 J/m² lower in r²SCAN+rVV10. ZrO2's free Pbcn crystal isn't quite a minimum in r²SCAN+rVV10. Any faces with which it leaves its phase are passed over, so its faces needn't be those that it has at other thicknesses. The bare film that its change counts from is only metastable, 0.59 J/m² over one that has left the phase, in r²SCAN+rVV10.", "r²SCAN+rVV10": 973.5, "r²SCAN": 900.3, "PBEsol": 865.0, "LDA": 983.0, "one-shot HSE06": 843.0, "HSE06": 844.4}, {"member": "polar orthorhombic (Pca2₁), (001)", "note": "It has left its phase, as it was cut, and its middle fits the monoclinic (P2₁/c) crystal.", "r²SCAN+rVV10": 702.8, "r²SCAN": 641.7, "PBEsol": 616.3, "LDA": 689.8, "one-shot HSE06": 600.7, "HSE06": 601.6}, {"member": "polar orthorhombic (Pca2₁), (010)", "note": "A film that we count as having left this phase is 0.44 J/m² lower in r²SCAN+rVV10. Any faces with which it leaves its phase are passed over, so its faces needn't be those that it has at other thicknesses. The bare film that its change counts from is only metastable, 0.37 J/m² over one that has left the phase, in r²SCAN+rVV10.", "r²SCAN+rVV10": 825.2, "r²SCAN": 773.1, "PBEsol": 748.3, "LDA": 819.2, "one-shot HSE06": 745.7, "HSE06": 746.6}, {"member": "polar orthorhombic (Pca2₁), (100)", "note": "The bare film that its change counts from is only metastable, 0.03 J/m² over one that has left the phase, in r²SCAN+rVV10.", "r²SCAN+rVV10": 689.8, "r²SCAN": 641.8, "PBEsol": 617.0, "LDA": 673.8, "one-shot HSE06": 607.3, "HSE06": 608.5}, {"member": "tetragonal (P4₂/nmc), (001)", "note": "The bare film that its change counts from is only metastable, 0.03 J/m² over one that has left the phase, in r²SCAN+rVV10.", "r²SCAN+rVV10": 684.1, "r²SCAN": 638.9, "PBEsol": 614.4, "LDA": 667.4, "one-shot HSE06": 612.0, "HSE06": 612.4}, {"member": "tetragonal (P4₂/nmc), (110)", "note": "A film that we count as having left this phase is 0.44 J/m² lower in r²SCAN+rVV10. Any faces with which it leaves its phase are passed over, so its faces needn't be those that it has at other thicknesses. The bare film that its change counts from is only metastable, 0.54 J/m² over one that has left the phase, in r²SCAN+rVV10.", "r²SCAN+rVV10": 809.8, "r²SCAN": 763.0, "PBEsol": 734.9, "LDA": 794.8, "one-shot HSE06": 741.7, "HSE06": 741.0}], "agreement": {"margin": 3.0, "all methods": {"on_each_member's_sign": {"agree": 10, "disagree": 0}, "on_each_pair's_order": {"agree": 36, "disagree": 5, "too_close_to_tell": 4}}, "r²SCAN against r²SCAN+rVV10": {"on_each_member's_sign": {"agree": 10, "disagree": 0}, "on_each_pair's_order": {"agree": 40, "disagree": 2, "too_close_to_tell": 3}, "mean_difference": -55.0, "mean_absolute_difference_as_percent_of_the_mean_size": 7.2, "mean_absolute_difference_in_changes_between_members_as_percent_of_their_mean_size": 8.9}, "PBEsol against r²SCAN+rVV10": {"on_each_member's_sign": {"agree": 10, "disagree": 0}, "on_each_pair's_order": {"agree": 40, "disagree": 1, "too_close_to_tell": 4}, "mean_difference": -86.1, "mean_absolute_difference_as_percent_of_the_mean_size": 11.3, "mean_absolute_difference_in_changes_between_members_as_percent_of_their_mean_size": 17.3}, "LDA against r²SCAN+rVV10": {"on_each_member's_sign": {"agree": 10, "disagree": 0}, "on_each_pair's_order": {"agree": 42, "disagree": 0, "too_close_to_tell": 3}, "mean_difference": -15.9, "mean_absolute_difference_as_percent_of_the_mean_size": 2.3, "mean_absolute_difference_in_changes_between_members_as_percent_of_their_mean_size": 17.7}, "one-shot HSE06 against r²SCAN+rVV10": {"on_each_member's_sign": {"agree": 10, "disagree": 0}, "on_each_pair's_order": {"agree": 39, "disagree": 5, "too_close_to_tell": 1}, "mean_difference": -91.9, "mean_absolute_difference_as_percent_of_the_mean_size": 12.1, "mean_absolute_difference_in_changes_between_members_as_percent_of_their_mean_size": 20.8}, "HSE06 against r²SCAN+rVV10": {"on_each_member's_sign": {"agree": 10, "disagree": 0}, "on_each_pair's_order": {"agree": 39, "disagree": 5, "too_close_to_tell": 1}, "mean_difference": -91.2, "mean_absolute_difference_as_percent_of_the_mean_size": 12.0, "mean_absolute_difference_in_changes_between_members_as_percent_of_their_mean_size": 20.5}}}, {"quantity": "the film's gap, in eV", "methods_and_checks": ["Single points, in VASP unless another code is named, on r²SCAN+rVV10 structures that the learned potential PET-MAD searched, at 0 K with static nuclei. One-shot HSE06 is HSE06's energy and levels on r²SCAN+rVV10's orbitals, without self-consistency. The crystals' ionisation energies in HSE06, one-shot or self-consistent, against 9 from photoemission on oxides and GaN: 7% off on average (our mark is 10%), and 3 are too large in size; the changes between them are 71% off (mark 50%), and 24 of 27 go the right way. This missed our marks. A search with twice the effort, from another seed, found a lower form, by over 0.02 J/m², in 3 of 34 films with an ending or moved ions that keep their phase. The largest gain was 0.09 J/m², or 8% of their mean surface energy. The records give the forms so found, but a film with no such start may have missed as much. With hydrogen on the faces, the levels depend on which of several nearly tied arrangements is lowest. In 33 of our first 94 watered films with several forms, those within 0.1 eV of each other differed by over 0.5 eV in the vacuum's step, and by up to 1.9 eV, or 30% of an ionisation energy. One-shot gaps are wider than self-consistent ones by 10% in TiO2, 32% in CeO2, and within 5% of them in our other compounds that had both."], "members": [{"member": "antipolar orthorhombic (Pbca), (100)", "note": "The bare film that its change counts from is only metastable, 0.33 J/m² over one that has left the phase, in r²SCAN+rVV10.", "r²SCAN+rVV10": 2.9, "one-shot HSE06": 3.88, "HSE06": 3.78}, {"member": "monoclinic (P2₁/c), (001)", "r²SCAN+rVV10": 3.09, "one-shot HSE06": 4.07, "HSE06": 3.98}, {"member": "monoclinic (P2₁/c), (010)", "r²SCAN+rVV10": 3.35, "one-shot HSE06": 4.38, "HSE06": 4.29}, {"member": "monoclinic (P2₁/c), (100)", "r²SCAN+rVV10": 4.09, "one-shot HSE06": 5.15, "HSE06": 5.09}, {"member": "non-polar orthorhombic (Pbcn), (100)", "note": "A film that we count as having left this phase is 0.42 J/m² lower in r²SCAN+rVV10. ZrO2's free Pbcn crystal isn't quite a minimum in r²SCAN+rVV10. Any faces with which it leaves its phase are passed over, so its faces needn't be those that it has at other thicknesses. The bare film that its change counts from is only metastable, 0.59 J/m² over one that has left the phase, in r²SCAN+rVV10.", "r²SCAN+rVV10": 3.6, "one-shot HSE06": 4.61, "HSE06": 4.55}, {"member": "polar orthorhombic (Pca2₁), (001)", "note": "It has left its phase, as it was cut, and its middle fits the monoclinic (P2₁/c) crystal.", "r²SCAN+rVV10": 3.09, "one-shot HSE06": 4.08, "HSE06": 3.99}, {"member": "polar orthorhombic (Pca2₁), (010)", "note": "A film that we count as having left this phase is 0.44 J/m² lower in r²SCAN+rVV10. Any faces with which it leaves its phase are passed over, so its faces needn't be those that it has at other thicknesses. The bare film that its change counts from is only metastable, 0.37 J/m² over one that has left the phase, in r²SCAN+rVV10.", "r²SCAN+rVV10": 2.9, "one-shot HSE06": 3.87, "HSE06": 3.78}, {"member": "polar orthorhombic (Pca2₁), (100)", "note": "The bare film that its change counts from is only metastable, 0.03 J/m² over one that has left the phase, in r²SCAN+rVV10.", "r²SCAN+rVV10": 3.09, "one-shot HSE06": 4.07, "HSE06": 3.99}, {"member": "tetragonal (P4₂/nmc), (001)", "note": "The bare film that its change counts from is only metastable, 0.03 J/m² over one that has left the phase, in r²SCAN+rVV10.", "r²SCAN+rVV10": 3.03, "one-shot HSE06": 4.01, "HSE06": 3.92}, {"member": "tetragonal (P4₂/nmc), (110)", "note": "A film that we count as having left this phase is 0.44 J/m² lower in r²SCAN+rVV10. Any faces with which it leaves its phase are passed over, so its faces needn't be those that it has at other thicknesses. The bare film that its change counts from is only metastable, 0.54 J/m² over one that has left the phase, in r²SCAN+rVV10.", "r²SCAN+rVV10": 2.88, "one-shot HSE06": 3.85, "HSE06": 3.76}], "agreement": {"margin": 0.05, "all methods": {"on_each_member's_sign": {"agree": 10, "disagree": 0}, "on_each_pair's_order": {"agree": 39, "disagree": 0, "too_close_to_tell": 6}}, "one-shot HSE06 against r²SCAN+rVV10": {"on_each_member's_sign": {"agree": 10, "disagree": 0}, "on_each_pair's_order": {"agree": 39, "disagree": 0, "too_close_to_tell": 6}, "mean_difference": 0.995, "mean_absolute_difference_as_percent_of_the_mean_size": 31.1, "mean_absolute_difference_in_changes_between_members_as_percent_of_their_mean_size": 7.7}, "HSE06 against r²SCAN+rVV10": {"on_each_member's_sign": {"agree": 10, "disagree": 0}, "on_each_pair's_order": {"agree": 39, "disagree": 0, "too_close_to_tell": 6}, "mean_difference": 0.911, "mean_absolute_difference_as_percent_of_the_mean_size": 28.5, "mean_absolute_difference_in_changes_between_members_as_percent_of_their_mean_size": 10.5}}}, {"quantity": "the crystal's ionisation energy through the film's faces, as their mean, in eV", "methods_and_checks": ["Single points, in VASP unless another code is named, on r²SCAN+rVV10 structures that the learned potential PET-MAD searched, at 0 K with static nuclei. One-shot HSE06 is HSE06's energy and levels on r²SCAN+rVV10's orbitals, without self-consistency. The crystals' ionisation energies in HSE06, one-shot or self-consistent, against 9 from photoemission on oxides and GaN: 7% off on average (our mark is 10%), and 3 are too large in size; the changes between them are 71% off (mark 50%), and 24 of 27 go the right way. This missed our marks. A search with twice the effort, from another seed, found a lower form, by over 0.02 J/m², in 3 of 34 films with an ending or moved ions that keep their phase. The largest gain was 0.09 J/m², or 8% of their mean surface energy. The records give the forms so found, but a film with no such start may have missed as much. With hydrogen on the faces, the levels depend on which of several nearly tied arrangements is lowest. In 33 of our first 94 watered films with several forms, those within 0.1 eV of each other differed by over 0.5 eV in the vacuum's step, and by up to 1.9 eV, or 30% of an ionisation energy. One-shot gaps are wider than self-consistent ones by 10% in TiO2, 32% in CeO2, and within 5% of them in our other compounds that had both."], "members": [{"member": "antipolar orthorhombic (Pbca), (100)", "note": "The bare film that its change counts from is only metastable, 0.33 J/m² over one that has left the phase, in r²SCAN+rVV10.", "r²SCAN+rVV10": 6.93, "one-shot HSE06": 7.69, "HSE06": 7.68}, {"member": "monoclinic (P2₁/c), (001)", "r²SCAN+rVV10": 6.65, "one-shot HSE06": 7.38, "HSE06": 7.36}, {"member": "monoclinic (P2₁/c), (010)", "r²SCAN+rVV10": 6.99, "one-shot HSE06": 7.73, "HSE06": 7.72}, {"member": "monoclinic (P2₁/c), (100)", "r²SCAN+rVV10": 6.34, "one-shot HSE06": 7.07, "HSE06": 7.02}, {"member": "non-polar orthorhombic (Pbcn), (100)", "note": "A film that we count as having left this phase is 0.42 J/m² lower in r²SCAN+rVV10. ZrO2's free Pbcn crystal isn't quite a minimum in r²SCAN+rVV10. Any faces with which it leaves its phase are passed over, so its faces needn't be those that it has at other thicknesses. The bare film that its change counts from is only metastable, 0.59 J/m² over one that has left the phase, in r²SCAN+rVV10.", "r²SCAN+rVV10": 6.71, "one-shot HSE06": 7.47, "HSE06": 7.47}, {"member": "polar orthorhombic (Pca2₁), (001)", "note": "It has left its phase, as it was cut, and its middle fits the monoclinic (P2₁/c) crystal."}, {"member": "polar orthorhombic (Pca2₁), (010)", "note": "A film that we count as having left this phase is 0.44 J/m² lower in r²SCAN+rVV10. Any faces with which it leaves its phase are passed over, so its faces needn't be those that it has at other thicknesses. The bare film that its change counts from is only metastable, 0.37 J/m² over one that has left the phase, in r²SCAN+rVV10.", "r²SCAN+rVV10": 6.81, "one-shot HSE06": 7.56, "HSE06": 7.56}, {"member": "polar orthorhombic (Pca2₁), (100)", "note": "The bare film that its change counts from is only metastable, 0.03 J/m² over one that has left the phase, in r²SCAN+rVV10.", "r²SCAN+rVV10": 6.76, "one-shot HSE06": 7.51, "HSE06": 7.52}, {"member": "tetragonal (P4₂/nmc), (001)", "note": "The bare film that its change counts from is only metastable, 0.03 J/m² over one that has left the phase, in r²SCAN+rVV10.", "r²SCAN+rVV10": 7.13, "one-shot HSE06": 7.86, "HSE06": 7.87}, {"member": "tetragonal (P4₂/nmc), (110)", "note": "A film that we count as having left this phase is 0.44 J/m² lower in r²SCAN+rVV10. Any faces with which it leaves its phase are passed over, so its faces needn't be those that it has at other thicknesses. The bare film that its change counts from is only metastable, 0.54 J/m² over one that has left the phase, in r²SCAN+rVV10.", "r²SCAN+rVV10": 7.13, "one-shot HSE06": 7.85, "HSE06": 7.86}], "agreement": {"margin": 0.05, "all methods": {"on_each_member's_sign": {"agree": 9, "disagree": 0}, "on_each_pair's_order": {"agree": 32, "disagree": 0, "too_close_to_tell": 4}}, "one-shot HSE06 against r²SCAN+rVV10": {"on_each_member's_sign": {"agree": 9, "disagree": 0}, "on_each_pair's_order": {"agree": 32, "disagree": 0, "too_close_to_tell": 4}, "mean_difference": 0.741, "mean_absolute_difference_as_percent_of_the_mean_size": 10.9, "mean_absolute_difference_in_changes_between_members_as_percent_of_their_mean_size": 5.8}, "HSE06 against r²SCAN+rVV10": {"on_each_member's_sign": {"agree": 9, "disagree": 0}, "on_each_pair's_order": {"agree": 32, "disagree": 0, "too_close_to_tell": 4}, "mean_difference": 0.734, "mean_absolute_difference_as_percent_of_the_mean_size": 10.8, "mean_absolute_difference_in_changes_between_members_as_percent_of_their_mean_size": 9.9}}}, {"quantity": "the energy of the change from the bare film, against free NH3 and H2O at 0 K, in eV for each (O replaced by NH)", "methods_and_checks": ["Single points, in VASP unless another code is named, on r²SCAN+rVV10 structures that the learned potential PET-MAD searched, at 0 K with static nuclei. One-shot HSE06 is HSE06's energy and levels on r²SCAN+rVV10's orbitals, without self-consistency. It hasn't been checked against measurements. A search with twice the effort, from another seed, found a lower form, by over 0.02 J/m², in 3 of 34 films with an ending or moved ions that keep their phase. The largest gain was 0.09 J/m², or 8% of their mean surface energy. The records give the forms so found, but a film with no such start may have missed as much."], "members": [{"member": "antipolar orthorhombic (Pbca), (100)", "note": "The bare film that its change counts from is only metastable, 0.33 J/m² over one that has left the phase, in r²SCAN+rVV10.", "r²SCAN+rVV10": 1.26, "r²SCAN": 1.244, "PBEsol": 1.336, "LDA": 1.468, "one-shot HSE06": 1.196, "HSE06": 1.204}, {"member": "monoclinic (P2₁/c), (001)", "r²SCAN+rVV10": 1.124, "r²SCAN": 1.161, "PBEsol": 1.087, "LDA": 1.064, "one-shot HSE06": 1.097, "HSE06": 1.102}, {"member": "monoclinic (P2₁/c), (010)", "r²SCAN+rVV10": 1.173, "r²SCAN": 1.21, "PBEsol": 1.131, "LDA": 1.1, "one-shot HSE06": 1.141, "HSE06": 1.145}, {"member": "monoclinic (P2₁/c), (100)", "r²SCAN+rVV10": 1.184, "r²SCAN": 1.222, "PBEsol": 1.022, "LDA": 0.991, "one-shot HSE06": 1.066, "HSE06": 1.068}, {"member": "non-polar orthorhombic (Pbcn), (100)", "note": "A film that we count as having left this phase is 0.42 J/m² lower in r²SCAN+rVV10. ZrO2's free Pbcn crystal isn't quite a minimum in r²SCAN+rVV10. Any faces with which it leaves its phase are passed over, so its faces needn't be those that it has at other thicknesses. The bare film that its change counts from is only metastable, 0.59 J/m² over one that has left the phase, in r²SCAN+rVV10.", "r²SCAN+rVV10": 0.875, "r²SCAN": 0.922, "PBEsol": 0.801, "LDA": 0.832, "one-shot HSE06": 0.749, "HSE06": 0.758}, {"member": "polar orthorhombic (Pca2₁), (010)", "note": "A film that we count as having left this phase is 0.44 J/m² lower in r²SCAN+rVV10. Any faces with which it leaves its phase are passed over, so its faces needn't be those that it has at other thicknesses. The bare film that its change counts from is only metastable, 0.37 J/m² over one that has left the phase, in r²SCAN+rVV10.", "r²SCAN+rVV10": 1.24, "r²SCAN": 1.222, "PBEsol": 1.316, "LDA": 1.446, "one-shot HSE06": 1.174, "HSE06": 1.183}, {"member": "polar orthorhombic (Pca2₁), (100)", "note": "The bare film that its change counts from is only metastable, 0.03 J/m² over one that has left the phase, in r²SCAN+rVV10.", "r²SCAN+rVV10": 1.093, "r²SCAN": 1.133, "PBEsol": 1.048, "LDA": 1.012, "one-shot HSE06": 1.065, "HSE06": 1.069}, {"member": "tetragonal (P4₂/nmc), (001)", "note": "The bare film that its change counts from is only metastable, 0.03 J/m² over one that has left the phase, in r²SCAN+rVV10.", "r²SCAN+rVV10": 1.08, "r²SCAN": 1.121, "PBEsol": 1.031, "LDA": 0.992, "one-shot HSE06": 1.045, "HSE06": 1.049}, {"member": "tetragonal (P4₂/nmc), (110)", "note": "A film that we count as having left this phase is 0.44 J/m² lower in r²SCAN+rVV10. Any faces with which it leaves its phase are passed over, so its faces needn't be those that it has at other thicknesses. The bare film that its change counts from is only metastable, 0.54 J/m² over one that has left the phase, in r²SCAN+rVV10.", "r²SCAN+rVV10": 0.965, "r²SCAN": 1.005, "PBEsol": 0.924, "LDA": 0.887, "one-shot HSE06": 0.923, "HSE06": 0.928}], "agreement": {"margin": 0.03, "all methods": {"on_each_member's_sign": {"agree": 9, "disagree": 0}, "on_each_pair's_order": {"agree": 26, "disagree": 1, "too_close_to_tell": 9}}, "r²SCAN against r²SCAN+rVV10": {"on_each_member's_sign": {"agree": 9, "disagree": 0}, "on_each_pair's_order": {"agree": 29, "disagree": 0, "too_close_to_tell": 7}, "mean_difference": 0.0273, "mean_absolute_difference_as_percent_of_the_mean_size": 3.1, "mean_absolute_difference_in_changes_between_members_as_percent_of_their_mean_size": 16.6}, "PBEsol against r²SCAN+rVV10": {"on_each_member's_sign": {"agree": 9, "disagree": 0}, "on_each_pair's_order": {"agree": 30, "disagree": 1, "too_close_to_tell": 5}, "mean_difference": -0.0331, "mean_absolute_difference_as_percent_of_the_mean_size": 6.0, "mean_absolute_difference_in_changes_between_members_as_percent_of_their_mean_size": 53.9}, "LDA against r²SCAN+rVV10": {"on_each_member's_sign": {"agree": 9, "disagree": 0}, "on_each_pair's_order": {"agree": 30, "disagree": 1, "too_close_to_tell": 5}, "mean_difference": -0.0224, "mean_absolute_difference_as_percent_of_the_mean_size": 10.3, "mean_absolute_difference_in_changes_between_members_as_percent_of_their_mean_size": 97.2}, "one-shot HSE06 against r²SCAN+rVV10": {"on_each_member's_sign": {"agree": 9, "disagree": 0}, "on_each_pair's_order": {"agree": 30, "disagree": 1, "too_close_to_tell": 5}, "mean_difference": -0.0598, "mean_absolute_difference_as_percent_of_the_mean_size": 5.4, "mean_absolute_difference_in_changes_between_members_as_percent_of_their_mean_size": 28.8}, "HSE06 against r²SCAN+rVV10": {"on_each_member's_sign": {"agree": 9, "disagree": 0}, "on_each_pair's_order": {"agree": 30, "disagree": 1, "too_close_to_tell": 5}, "mean_difference": -0.0542, "mean_absolute_difference_as_percent_of_the_mean_size": 4.9, "mean_absolute_difference_in_changes_between_members_as_percent_of_their_mean_size": 27.9}}}, {"quantity": "the mean surface stress, in N/m", "methods_and_checks": ["Single points, in VASP unless another code is named, on r²SCAN+rVV10 structures that the learned potential PET-MAD searched, at 0 K with static nuclei. One-shot HSE06 is HSE06's energy and levels on r²SCAN+rVV10's orbitals, without self-consistency. It hasn't been checked against measurements. A search with twice the effort, from another seed, found a lower form, by over 0.02 J/m², in 3 of 34 films with an ending or moved ions that keep their phase. The largest gain was 0.09 J/m², or 8% of their mean surface energy. The records give the forms so found, but a film with no such start may have missed as much."], "members": [{"member": "antipolar orthorhombic (Pbca), (100)", "note": "The bare film that its change counts from is only metastable, 0.33 J/m² over one that has left the phase, in r²SCAN+rVV10.", "r²SCAN+rVV10": 3.17}, {"member": "monoclinic (P2₁/c), (001)", "r²SCAN+rVV10": 3.17}, {"member": "monoclinic (P2₁/c), (010)", "r²SCAN+rVV10": 2.1}, {"member": "monoclinic (P2₁/c), (100)", "r²SCAN+rVV10": -1.31}, {"member": "non-polar orthorhombic (Pbcn), (100)", "note": "A film that we count as having left this phase is 0.42 J/m² lower in r²SCAN+rVV10. ZrO2's free Pbcn crystal isn't quite a minimum in r²SCAN+rVV10. Any faces with which it leaves its phase are passed over, so its faces needn't be those that it has at other thicknesses. The bare film that its change counts from is only metastable, 0.59 J/m² over one that has left the phase, in r²SCAN+rVV10.", "r²SCAN+rVV10": 4.19}, {"member": "polar orthorhombic (Pca2₁), (001)", "note": "It has left its phase, as it was cut, and its middle fits the monoclinic (P2₁/c) crystal."}, {"member": "polar orthorhombic (Pca2₁), (010)", "note": "A film that we count as having left this phase is 0.44 J/m² lower in r²SCAN+rVV10. Any faces with which it leaves its phase are passed over, so its faces needn't be those that it has at other thicknesses. The bare film that its change counts from is only metastable, 0.37 J/m² over one that has left the phase, in r²SCAN+rVV10.", "r²SCAN+rVV10": 3.31}, {"member": "polar orthorhombic (Pca2₁), (100)", "note": "The bare film that its change counts from is only metastable, 0.03 J/m² over one that has left the phase, in r²SCAN+rVV10.", "r²SCAN+rVV10": -0.08}, {"member": "tetragonal (P4₂/nmc), (001)", "note": "The bare film that its change counts from is only metastable, 0.03 J/m² over one that has left the phase, in r²SCAN+rVV10.", "r²SCAN+rVV10": 1.17}, {"member": "tetragonal (P4₂/nmc), (110)", "note": "A film that we count as having left this phase is 0.44 J/m² lower in r²SCAN+rVV10. Any faces with which it leaves its phase are passed over, so its faces needn't be those that it has at other thicknesses. The bare film that its change counts from is only metastable, 0.54 J/m² over one that has left the phase, in r²SCAN+rVV10.", "r²SCAN+rVV10": 4.05}]}, {"quantity": "the polar shift in the film's middle, as a percentage of the crystal's", "methods_and_checks": ["Single points, in VASP unless another code is named, on r²SCAN+rVV10 structures that the learned potential PET-MAD searched, at 0 K with static nuclei. One-shot HSE06 is HSE06's energy and levels on r²SCAN+rVV10's orbitals, without self-consistency. It hasn't been checked against measurements. A search with twice the effort, from another seed, found a lower form, by over 0.02 J/m², in 3 of 34 films with an ending or moved ions that keep their phase. The largest gain was 0.09 J/m², or 8% of their mean surface energy. The records give the forms so found, but a film with no such start may have missed as much. With hydrogen on the faces, the levels depend on which of several nearly tied arrangements is lowest. In 33 of our first 94 watered films with several forms, those within 0.1 eV of each other differed by over 0.5 eV in the vacuum's step, and by up to 1.9 eV, or 30% of an ionisation energy."], "members": [{"member": "polar orthorhombic (Pca2₁), (001)", "note": "It has left its phase, as it was cut, and its middle fits the monoclinic (P2₁/c) crystal."}, {"member": "polar orthorhombic (Pca2₁), (010)", "note": "A film that we count as having left this phase is 0.44 J/m² lower in r²SCAN+rVV10. Any faces with which it leaves its phase are passed over, so its faces needn't be those that it has at other thicknesses. The bare film that its change counts from is only metastable, 0.37 J/m² over one that has left the phase, in r²SCAN+rVV10.", "r²SCAN+rVV10": 96.0}, {"member": "polar orthorhombic (Pca2₁), (100)", "note": "The bare film that its change counts from is only metastable, 0.03 J/m² over one that has left the phase, in r²SCAN+rVV10.", "r²SCAN+rVV10": 76.0}]}]}